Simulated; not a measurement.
{"formula": "Zr5S8", "space_group": "R-3m", "property": "band gap", "method": {"name": "HSE06, without phonons or spin–orbit coupling", "program": "dft", "known_error": "In our tests HSE06 closed several narrow gaps, of up to 0.3 eV, and an optical one of 0.75 eV. A zero can also be false where the real crystal has a lower symmetry."}, "notes": ["The calculation keeps the crystal's symmetry, so it could miss a gap that needs orbitals or charges to order, or atoms to pair."], "caution": "The crystal's structure or ground state is in some doubt; see the notes after the results.", "values": {"band_gap_eV": 0.0}, "structure": {"cell": {"a": 7.28, "c": 17.972}, "sites": [["Zr", "3a", 0, 0, 0], ["Zr", "3b", 0, 0, 0.5], ["Zr", "9d", 0.5, 0, 0.5], ["S", "6c", 0, 0, 0.2473], ["S", "18h", 0.1649, 0.8351, 0.5854]], "relaxed_in": "r²SCAN", "starting_structure": "a guess, made by putting other elements into another crystal's structure, and relaxing or resizing it with learned potentials"}, "ground_state": {"method": "r²SCAN", "program": "dft", "energy_above_hull_meV_per_atom": 0, "band_gap_eV": 0.0, "magnetic_order": "none"}, "notes_on_the_results": {"notes": ["The remaining notes are on the crystal's structure and ground state.", "Learned potentials relaxed some other structures of this formula and put them higher, and DFT didn't calculate them, so one may still be lower."]}, "run_times": {"this_property": ["HSE06 single point with band energies (13 atoms, 4×4×4 k-mesh, bands at 4 k-points): 95 s on 16 vCPUs (AMD EPYC)."]}}